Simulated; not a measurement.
{"formula": "CoSb2O6", "space_group": "P4_2/mnm", "property": "relaxed structure and ground state", "method": {"name": "PBE+U (U = 3.32 eV on Co)", "program": "dft", "in_general": "The crystal is relaxed with density functional theory in a plane-wave PAW code, using PBE+U, with spin. That is PBE, a GGA functional, with Dudarev's U of 2.4 eV on V, 2.8 eV on Cr, 3.9 eV on Mn, 3.5 eV on Fe, 3.32 eV on Co, 6.2 eV on Ni, 4.38 eV on Mo and 6.2 eV on W. DFT starts from a learned potential's guess (PET-MAD or PET-OMat) where that lies near the starting structure, and from the starting structure too where the guess goes far. A few collinear magnetic orders are tried wherever a moment survives, and the relaxation keeps the starting symmetry unless such an order, or an order of the orbitals, lowers it. All this is at 0 K, for perfectly ordered crystals, without zero-point energy, spin–orbit coupling or long-range dispersion forces. Each U acts on the metal's d orbitals, made orthogonal to its neighbours' orbitals. The values are those that Wang et al. use (2021, Sci. Rep. 11, 15496), but we refitted V's, Cr's and Fe's to measured enthalpies, since theirs act on other orbitals and are too strong on these. With a U the d electrons can settle in several states. So where a magnetic ion's electrons have a choice of orbitals, or a magnet has little or no gap, the DFT code searches for the lowest state within the cell. Where its orbitals have less symmetry than the crystal, the atoms are free to follow.", "caveats": ["The reference energies of O₂, F₂, Cl₂ and each metal with a U, and most values of U, were fitted to measured formation enthalpies, which may have included this crystal's."]}, "caution": "Some of these results are doubtful; see the notes after them.", "structure": {"cell": {"a": 4.738, "c": 9.442}, "sites": [["Co", "2a", 0, 0, 0], ["Sb", "4e", 0, 0, 0.3321], ["O", "4f", 0.3104, 0.3104, 0], ["O", "8j", 0.3023, 0.3023, 0.3277]], "relaxed_in": "PBE+U (U = 3.32 eV on Co)", "starting_structure": "a measured one from the Crystallography Open Database", "before_relaxation": {"space_group": "P4_2/mnm", "cell": {"a": 4.65, "c": 9.276}, "sites": [["Co", "2a", 0, 0, 0], ["Sb", "4e", 0, 0, 0.3358], ["O", "4f", 0.3082, 0.3082, 0], ["O", "8j", 0.3026, 0.3026, 0.3264]]}}, "values": {"volume_Å3_per_atom": 11.77, "density_g_per_cm3": 6.24, "formation_energy_eV_per_atom": -1.642, "band_gap_eV": 0.57, "least_direct_gap_eV": 0.57, "magnetic_order": "antiferromagnetic", "net_spin_moment_μB_per_formula_unit": 0.0, "largest_atomic_spin_moment_μB": 2.58}, "measured": ["Measured at an unlisted temperature: a = 4.650 Å and c = 9.276 Å (Reimers et al., Journal of Solid State Chemistry 83, 20, 1989; COD 1530639). The relaxed volume is 5.7% larger. In the measured cell, the relaxed fractional coordinates put every atom within 0.04 Å of its measured place."], "notes_on_the_results": {"notes": ["Relaxed CoSb₂O₆: space group P4_2/mnm, 18 atoms in the primitive cell, 11.77 Å³ per atom, 6.24 g/cm³", "Neighbours: Co has 6 O (2 at 2.08 and 4 at 2.10 Å) [CoO₆ octahedron, angles 78 to 102°]. Sb has 6 O (2 at 2.01 and 4 at 2.03 Å) [SbO₆ octahedron, angles 77 to 100°]. O1 has 2 Sb at 2.03 Å and 1 Co at 2.08 Å. O2 has 2 Sb at 2.01 and 2.03 Å and 1 Co at 2.10 Å. The shortest Co–Sb distance is 3.14 Å and Sb–Sb 3.17 Å.", "Formation energy: −1.642 eV per atom, from Co's fitted energy, rhombohedral Sb (space group R-3m) and O₂'s fitted energy.", "Magnetism: antiferromagnetic, with no net moment. Spins are opposed in half of the Co–Co pairs at 4.74 Å and in half at 5.79 Å. The spins form (100) layers 2.4 Å apart, two up and two down. The moments within atomic spheres, whose radii are about 0.4 of each atom's shortest bond and so grow with it, are Co ±2.58 μB.", "This is the lowest state found from six collinear starts. On the structure relaxed from parallel spins, rougher runs with fewer k-points give the states these energies in meV per Co, by the share of Co–Co pairs that are opposed: this order (half at 4.74 Å and half at 5.79 Å), −5.9; parallel, 0; all at 4.74 Å and half at 5.79 Å, +0.3; none at 4.74 Å and half at 5.79 Å, +0.7. With the full k-points, and relaxed only where that promised a gain, this state lies 5.9 meV per Co below parallel spins. Relaxing this order promised next to no gain, so its structure is the one to which the parallel start relaxed. The list leaves out further states, from +1.6 up.", "Occupations of the d shells' natural orbitals, out of 1 for each spin, with U = 3.32 eV on Co: Co, majority 1.00 × 2, 0.99 × 3 and minority 0.99, 0.98, 0.13 × 2, 0.05.", "These electrons may settle in several states, and this is the lowest that a search found in this cell.", "Band gap (PBE+U): 0.57 eV, direct. That is in the zone of the magnetic cell, which is twice as large as the crystal's primitive cell and folds its bands."]}, "run_times": {"this_calculation": ["PBE+U single point, 13 runs: from 12 s (18 atoms, 75 k-points, spin-polarised) to 47 s (18 atoms, 256 k-points, spin-polarised) on 4 vCPUs, summing to 6.0 min.", "PBE+U single point, 2 runs (36 atoms, 96 k-points, spin-polarised): 31 to 46 s each on 16 vCPUs.", "PBE+U search for the lowest filling of the orbitals, 2 runs (spin-polarised, light settings): 31 s (36 atoms, 12 k-points) and 66 s (18 atoms, 18 k-points) on 4 vCPUs (Intel Xeon).", "PBE+U relaxation (18 atoms, 100 k-points, spin-polarised, 6 steps): 23 s on 16 vCPUs (Intel Xeon).", "PBE+U single point with band energies, 2 runs (36 atoms, 96 k-points, spin-polarised): 22 s (bands at 4 k-points) and 2.9 min (bands at 61 k-points) on 16 vCPUs.", "Together these used 1.8 vCPU-hours."]}}